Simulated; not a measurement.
{"fragment": "CH2CHCHC", "formula": "C4H4", "face": "C49-TiSi₂(021)", "about": "Part of a network of reactions for the thermal atomic layer deposition of TiSi2 on itself. The slab was cut from the crystal at rev-vdW-DF2's lattice (a = 3.537, b = 13.585, c = 3.572 Å), and is 8.6 Å thick, with its lowest 56% of atoms held and Si outermost. In rev-vdW-DF2 it had the lowest surface energy, by only 0.1%, of 34 endings of 9 low-index faces that aren't polar, each in its smallest cell, at chemical potentials midway between those of the film's equilibria with its two neighbouring solids. In rev-vdW-DF2's tests of this slab with Cl, CO and an adatom, a finer k-mesh than the energies' moved an energy of adsorption by up to 0.010 eV (0.7%), a wider cell (where the site was the same) by 0.01 eV (0.8%), and more held layers by 0.04 eV (3.3%), where the percentages are of those energies' mean size. By rev-vdW-DF2's static energies this ending would take up more Si even at the film's Si-poor limit, so a lone fragment here binds to a face that would probably be partly covered. The solid TiSi2 of a cycle's reactions is the usual form, against which this one's static energy is -0.015 eV an atom in rev-vdW-DF2. The film is taken to be this form of the crystal, though it may grow in another, or be amorphous.", "method": "Plane-wave PAW DFT. rev-vdW-DF2 made the structures and vibrations, from starts that learned potentials proposed, and r²SCAN+rVV10, optB88-vdW and RPBE are single points on those structures. optB88-vdW is close kin to rev-vdW-DF2, so their agreement shows little, and RPBE has no dispersion, so it binds large fragments too weakly. A star marks what is adsorbed. Each fragment is alone in its cell on a clean face, where a film that grows is crowded and rough. Energies are electronic, with no zero-point energy unless they say so. The slab is Ti30Si60, with its lowest 50 atoms held, in a cell of 1.36 nm² by 25 Å, with a dipole correction. Its k-mesh is 2×2 shifted for structures and 3×3 for energies, which are extrapolated from a Gaussian smearing of 0.2 eV. Each energy had a search for lower electronic states. rev-vdW-DF2's also tested for a magnet, and the other methods have spin only where it found one. Free molecules and solids were relaxed in rev-vdW-DF2 too, in cells and meshes of their own, and each method has one cutoff for them and the slab. Atoms count as bonded within 1.22 times the sum of their covalent radii plus 0.1 Å, and hollows of different stacking aren't told apart. Wavenumbers are with the slab held still, so by the reduced mass the stretch of a bond to one of its atoms is too low, by up to about half where that atom is much the lighter.", "search": "The learned potential PET-MAD relaxed 112 starts, which were made by docking it at random sites. It then tried 64 changes to the lowest. Another learned potential relaxed 144 more starts. DFT relaxed 3 of the proposed structures.", "known_errors": ["Against 9 binding energies of H, O and small molecules on Ru, Rh and Ir, derived from measurements, the mean absolute error was 0.33 eV (29% of the mean size) in rev-vdW-DF2, 0.49 (43%) in r²SCAN+rVV10, 0.33 (29%) in optB88-vdW and 0.29 (25%) in RPBE. In rev-vdW-DF2, all of them were too strong. RPBE's error is mostly that of NH₃ and two alkanes, which it binds too weakly or not at all. In rev-vdW-DF2, 7 differences between them of over 0.2 eV (0.61 on average) were 25% off, and 100% had the right sign. So rev-vdW-DF2 missed our pass mark (0.2 eV and 25%, with differences under 50% off and 85% right in sign). Trends between faces are barely tested. No measured case had a halogen, a precursor or a large ligand, or was on Mo or a compound.", "A random 75 early fragments were searched again, about three times as hard and from another seed. In rev-vdW-DF2 that found a state over 0.1 eV lower (3% of a mean formation energy) in 6 of them, by at most 0.8 eV. The larger ones among them had had about 50 to 65 starts on PET-MAD, where later ones have 112."], "first_starts_that_became_something_else_on_PET-MAD": {"cyclo[CCH(CH2)CH]*": 4}, "formation_energy_eV": {"reaction": "4 CH4(g) → CH2CHCHC* + 6 H2(g)", "rev-vdW-DF2": 3.83, "r²SCAN+rVV10": 4.29, "optB88-vdW": 3.84, "RPBE": 5.29, "range": "1.46 eV, 34% of their mean size (0.46 eV without RPBE)", "signs": "agree"}, "in_rev-vdW-DF2": {"bonded": "C to 1 Si and 2 Ti; C to 1 Ti; C to 1 Si (×2)", "bonds_to_the_slab_Å": {"C1–Si(s)": [1.85], "C1–Ti(s)": [2.17, 2.36], "C2–Ti(s)": [2.51], "C4–Si(s)": [2.0], "C6–Si(s)": [1.95]}, "own_bonds_Å": {"C1–C2": 1.38, "C2–H3": 1.1, "C2–C4": 1.49, "C4–H5": 1.1, "C4–C6": 1.54, "C6–H7": 1.1, "C6–H8": 1.1}, "bader_charge_e": -2.34, "bader_charges_e": {"C1": -1.21, "C2": -0.14, "H3": 0.04, "C4": -0.5, "H5": 0.03, "C6": -0.59, "H7": 0.03, "H8": 0.01}, "work_function_eV": {"clean": 4.95, "with_it": 4.55}, "d_band_centre_of_the_bonded_atoms_when_clean_eV": 1.01, "largest_move_of_a_slab_atom_Å": 0.28, "poses_and_their_eV_above_it_on_the_structures_mesh": [["C to 1 Si and 2 Ti; C to 1 Ti; C to 1 Si (×2)", 0.0], ["C to 2 Si and 2 Ti; C to 1 Si", 0.06], ["C to 1 Si and 2 Ti; C to 1 Si; H to 1 Ti", 0.31]], "structure_Å": "C1 0.00 0.00 0.44; C2 -1.18 0.01 1.16; H3 -1.48 0.89 1.75; C4 -2.06 -1.19 1.30; H5 -2.73 -1.08 2.17; C6 -1.29 -2.52 1.38; H7 -0.44 -2.40 2.07; H8 -1.95 -3.31 1.78; Ti(s) -1.42 1.11 -1.08; Ti(s) 1.13 -1.12 -1.04; Si(s) 1.13 1.43 0.09; Si(s) -3.19 -1.01 -0.35; Si(s) -0.68 -3.16 -0.35"}, "run_times": ["a search for a fragment's poses with the learned potential PET-MAD (98 atoms): 474 s on 16 vCPUs (Intel Xeon).", "relaxations with a learned potential, and not DFT (98 atoms): 34 s on one shared H100.", "rev-vdW-DF2 relaxation of a slab, 4 runs (90 to 98 atoms): 52 to 247 s each on 16 vCPUs (AMD EPYC, Intel Xeon).", "rev-vdW-DF2 single point on a slab, with a search for lower electronic states, 4 runs (90 to 98 atoms): 31 to 1,060 s each on 16 vCPUs (AMD EPYC, Intel Xeon).", "r²SCAN+rVV10 single point on a slab, with a search for lower electronic states, 2 runs (90 to 98 atoms): 119 to 181 s each on 16 vCPUs (AMD EPYC).", "optB88-vdW single point on a slab, with a search for lower electronic states, 2 runs (90 to 98 atoms): 33 to 79 s each on 16 vCPUs (AMD EPYC, Intel Xeon).", "RPBE single point on a slab, with a search for lower electronic states, 2 runs (90 to 98 atoms): 44 to 64 s each on 16 vCPUs (AMD EPYC, Intel Xeon).", "rev-vdW-DF2 force constants of an adsorbate by finite differences in the DFT code, 2 runs (98 atoms): 683 to 765 s each on 16 vCPUs (AMD EPYC, Intel Xeon)."]}